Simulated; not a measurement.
{"formula": "Mg2Rh6N", "space_group": "Fm-3m", "property": "Bader charges", "method": {"name": "r²SCAN, with Bader's analysis of the density", "program": "our DFT code", "known_error": "In our tests on over 100 crystals, our DFT code's and VASP's mean charges of an element differed by 0.01 e in the median, and by about 0.3 e at most, in perchlorates, where our DFT code's match a calculation with all the electrons."}, "notes": ["A Bader charge is not an oxidation state: in a salt it's usually smaller, and in an alloy it also counts how the atoms share the space.", "Our own script averages the atoms' charges, and gives any maximum of the density on a bond between two like atoms of a non-metal or metalloid to those atoms.", "Electrons between the atoms, as in an electride, count as an atom's unless the density has a maximum there."], "values": {"mean_charges_e": {"Mg": 1.62, "Rh": -0.38, "N": -0.95}, "mean_basin_volumes_Å3": {"Mg": 5.1, "Rh": 17.3, "N": 7.0}}, "structure": {"cell": {"a": 7.855}, "sites": [["Mg", "8c", 0.25, 0.25, 0.25], ["Rh", "24e", 0.2568, 0, 0], ["N", "4a", 0, 0, 0]], "relaxed_in": "r²SCAN", "starting_structure": "a calculated one from the Alexandria database"}, "ground_state": {"method": "r²SCAN", "program": "our DFT code", "energy_above_hull_meV_per_atom": 56, "magnetic_order": "none"}, "run_times": {"this_property": ["Our DFT code, r²SCAN single point with Bader charges (9 atoms, 9×9×9 k-mesh): 14 s on 4 vCPUs (AMD EPYC)."]}}